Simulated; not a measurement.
{"formula": "BaLa2Ir", "space_group": "R-3m", "property": "relaxed structure and formation energy", "method": {"name": "r²SCAN", "program": "our DFT code", "known_error": "On alloys and other crystals with few anions or none in our tests, it missed measured formation enthalpies by 0.05 eV per atom and volumes by 1.5% on average. Its competing phases and elements may have used any of our builds. Put on one zero, their energies agreed within 0.13 meV per atom in nine of ten, but about one magnetic run in fifty ended in another state."}, "notes": ["A learned potential took the relaxation's first steps, and DFT finished it. No distortion of lower symmetry was looked for, except any that an order of spins or orbitals brings, so the crystal may be unstable against one.", "The values with spin–orbit coupling rest on a further run, with no atom moved and the spins started along c. All the others leave it out. In our tests on six compounds, our DFT code and VASP differed by 0.01 eV per atom on average in the coupling's effect on the formation energy.", "The hull is built from a list of measured and predicted phases of these elements, in the same method. Most of those were relaxed by a learned potential and then loosely by DFT, which in a few left the potential's cell as it was.", "In our tests the cohesive energies of 22 transition metals missed by 0.4 eV per atom on average, and a compound carries its elements' errors in proportion.", "The states at the Fermi level are averaged over about 0.1 eV.", "The formation energy is relative to bcc Ba, double hcp La and fcc Ir."], "caution": "Some of these results are doubtful; see the notes after them.", "values": {"formation_energy_eV_per_atom": -0.485, "energy_above_hull_meV_per_atom": 28, "cohesive_energy_eV_per_atom": 4.74, "band_gap_eV": 0.0, "states_at_fermi_level_per_eV_per_atom": 0.72, "unenhanced_sommerfeld_coefficient_mJ_per_K2_per_mol_of_atoms": 1.69, "density_g_per_cm3": 6.08, "volume_Å3_per_atom": 41.44, "magnetic_order": "antiferromagnetic", "kind_of_order_is_decided_in_this_method": true, "net_moment_μB_per_formula_unit": 0.0, "formation_energy_with_spin_orbit_eV_per_atom": -0.463, "band_gap_with_spin_orbit_eV": 0.0, "states_at_fermi_level_with_spin_orbit_per_eV_per_atom": 0.74, "dimensions_of_bonding": 3, "is_polar": false, "nearest_neighbours_Å": {"La–Ir": 2.88, "Ba–Ba": 4.29}, "neighbours": {"Ba": "6 Ba at 4.29 Å and 6 La at 4.47 Å [cuboctahedron]", "La": "3 Ir at 2.88 Å, 9 La (3 at 3.85 and 6 at 4.29 Å) and 3 Ba at 4.47 Å", "Ir": "6 La at 2.88 Å [octahedron, angles 84 to 96°]"}, "lowest_mixture_of_other_formulas": [{"formula": "La2Ir", "space_group": "Pnma", "share_of_atoms": 0.75, "formation_energy_eV_per_atom": -0.685, "structure_is_from": "Alexandria"}, {"formula": "Ba", "share_of_atoms": 0.25}], "energy_above_that_mixture_meV_per_atom": 28}, "structure": {"cell": {"a": 4.291, "c": 31.184}, "sites": [["Ba", "3a", 0, 0, 0], ["La", "6c", 0, 0, 0.2139], ["Ir", "3b", 0, 0, 0.5]], "relaxed_in": "r²SCAN", "before_relaxation": {"source": "a calculated one from the Alexandria database", "space_group": "R-3m", "cell": {"a": 4.289, "c": 30.626}, "sites": [["Ba", "3a", 0, 0, 0], ["La", "6c", 0, 0, 0.2151], ["Ir", "3b", 0, 0, 0.5]]}}, "notes_on_the_results": {"notes": ["Another structure of this formula, one from Alexandria in space group R3m, lies 20 meV per atom below the crystal. That structure has a formation energy of −0.506 eV per atom and 40.8 Å³ per atom, and is listed with 4 atoms in its primitive cell. On its own mesh of k-points, that structure's gap is zero in r²SCAN.", "DFT often gives a metal weak moments that the real one lacks, so this one's may not be real."]}, "run_times": {"relaxation_and_ground_state": ["The learned potential PET-MAD, first guess at the structure, which DFT may not use (4 atoms): 10 s on 4 vCPUs (AMD EPYC).", "Our DFT code, r²SCAN single point, 5 runs: from 8 s (4 atoms, 242 k-points, light settings) to 42 s (8 atoms, 121 k-points, spin-polarised, light settings) on 4 vCPUs (AMD EPYC), summing to 1.9 min.", "Our DFT code, r²SCAN single point, 2 runs (8 atoms, 128 k-points, spin-polarised, light settings): 22 to 27 s each on 16 vCPUs (AMD EPYC).", "Our DFT code, r²SCAN relaxation, 4 runs (spin-polarised): from 24 s (4 atoms, 338 k-points, 6 steps) to 3.5 min (8 atoms, 968 k-points, 5 steps) on 16 vCPUs (AMD EPYC), summing to 5.7 min.", "Our DFT code, r²SCAN single point with band energies (8 atoms, 968 k-points, bands at 88 k-points, spin-polarised): 1.9 min on 16 vCPUs (AMD EPYC).", "Our DFT code, r²SCAN single point with density of states (8 atoms, 64 k-points, 512-point k-mesh for the density of states, spin-polarised): 22 s on 16 vCPUs (AMD EPYC).", "Our DFT code, r²SCAN+SOC single point with density of states (8 atoms, 64 k-points, 512-point k-mesh for the density of states): 72 s on 16 vCPUs (AMD EPYC).", "Together these used 2.8 vCPU-hours."]}}